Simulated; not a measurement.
{"formula": "Y12Fe6Zn", "space_group": "Im-3", "property": "magnetocrystalline anisotropy and orbital moments", "method": {"name": "r²SCAN with spin–orbit coupling, by second variation with a local stand-in for r²SCAN's exchange–correlation kernel in the spins' response", "program": "dft", "known_error": "We haven't tested its orbital moments against measurements."}, "notes": ["Orbital moments are means over a site's atoms, within atomic spheres, in second variation, and positive where parallel to the atom's spin.", "The finest k-mesh has 125 points, with 250 empty bands and a smearing of 0.1 eV.", "The remaining notes are on the crystal's structure and ground state.", "r²SCAN puts the magnetic metals Cr, Fe and Co too low in energy beside many of their compounds, so one that has been made can seem unstable, most of all where that element is among its competing phases.", "r²SCAN can give a metal moments that are too large, or that the real one lacks, and can choose the wrong order."], "values": {"anisotropy_constant_MJ_per_m3": null, "spin_magnetisation_T": 0.22, "orbital_moments_μB": {"spins along a": {"Y": -0.003, "Fe": 0.039}}}, "structure": {"cell": {"a": 9.788}, "sites": [["Y", "24g", 0, 0.1922, 0.2942], ["Fe", "12e", 0.1119, 0, 0.5], ["Zn", "2a", 0, 0, 0]], "relaxed_in": "r²SCAN", "starting_structure": "a guess, made by putting other elements into a known structure and scaling its cell"}, "ground_state": {"method": "r²SCAN", "program": "dft", "energy_above_hull_meV_per_atom": 111, "magnetic_order": "ferromagnetic"}, "notes_on_the_results": {"notes": ["Spin–orbit coupling is added to the collinear state by second variation. In r²SCAN the spin moments within atomic spheres are Y −0.15, Fe 2.26 μB.", "The crystal and its order are cubic, so to second order in the coupling no direction is favoured. The fourth-order constant that is left isn't calculated. In a metal it is usually some hundredths of a MJ/m³, but can be much more where an atom has a large orbital moment."]}, "run_times": {"this_property": ["r²SCAN single point with force-theorem magnetic anisotropy (19 atoms, 5×5×5 k-mesh, spin-polarised): 1.9 min on 16 vCPUs (Intel Xeon)."]}}